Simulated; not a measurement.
{"title": "A matched pair for the selective deposition of Mo: Mo(CO)₆, with no inhibitor, on Mo(110) and on InGaZnO₄", "precursor": "Mo(CO)₆ [hexacarbonylmolybdenum]", "co-reactant": "H₂ [hydrogen]", "series": ["Selective deposition: each precursor, with no inhibitor, on two surfaces. The first is bare Mo(110), and the second is amorphous InGaZnO₄ with 6.9 OH per nm²", "Selective deposition: Mo(CO)₆ [hexacarbonylmolybdenum], with no inhibitor, on two surfaces. The first is bare Mo(110), and the second is each member in turn"], "method": "Plane-wave PAW DFT, on periodic slabs. Learned potentials quenched any glass and proposed the poses and paths, and r²SCAN+rVV10 refined the lowest, so it gives the structures, bond lengths and charges. The other functionals' energies are single points on those structures, with hybrids only where the slab has a gap. A lower pose or path may exist, and only a few sorts of first reaction were searched.", "known_errors": "Such calculations failed our test of whether they predict a measured selectivity. A kinetic rule, which we fixed beforehand, turned their energies into a call of growth on one surface, on the other, or with no selectivity. It was right for 22 of 50 published cases (44%), where always saying “no selectivity” is right for 25. Of the 25 selective cases it got 6 and had 3 backwards, and it called 9 of the other 25 selective. Where all the functionals agreed it was right for 19 of 38. On 24 further cases it got 11, as does that same guess. This tests the slabs, the energies and that rule together, and says nothing of any one energy's accuracy. The simpler comparisons of rates that are given here weren't tested themselves, and neither they nor the methods' agreement should be read as a forecast of whether or where a film grows. Each surface is one small, ideal patch, which is taken to stay as it is. A rate is that of the most reactive site that was found, however scarce, so a face with few such sites can seem as reactive as one with many. Steps, grain boundaries, dirt, later reactions, the precursor's decomposition in the gas and the growth of nuclei are left out, so a ratio of first steps' rates isn't a film's selectivity. This method's transition states missed our check against measurements: r²SCAN+rVV10 put 18 of 19, mostly of small molecules on silicon and metals, lower against the gas than experiments do, and was off by 0.38 eV on average (76% of their mean size, or 3.7 decades in a rate at 250 °C), and rev-vdW-DF2 by 0.30 eV (59%). A second check judged r²SCAN+rVV10's mean errors by pass marks that we fixed beforehand. Its measurements are mostly of small molecules, and its desorptions mostly of weakly bound ones, near 200 K. The 55 free-energy barriers to desorption from metals were 22% off, mostly too high, which passes, but is no better than guessing one value for all (rev-vdW-DF2 was 30% off, mostly too low, and misses). Without Au and Ag r²SCAN+rVV10's error is 32%, which would miss. The 31 on bare oxides and graphite were 18% off, which passes (rev-vdW-DF2 was 29% off, and misses). The 20 prefactors of desorption were 1.5 decades off, mostly too high, which only just passes, but is no better than guessing one value for all. The 16 free-energy barriers to a first reaction on metals were 26% off, mostly too low, which misses (rev-vdW-DF2 was 26% off, mostly too low, and misses). The 14 free-energy barriers to a layer's decomposition on metals were 51% off, mostly too high, which misses, and is no better than guessing one value for all (rev-vdW-DF2 was 50% off, and misses). The worst was four times too high, in a perfect layer that left its fragments no free site, and 3 more layers gave no value. The 10 chances that a precursor reacts at a collision were 4.2 decades off, too high in 8, which misses, and is no better than guessing one value for all (rev-vdW-DF2 was 4.0 decades off, too high in 8, and misses). About half of those references are our estimates from the dose that saturates a face, whereas the calculation is for its best site. The 12 chances that H₂ or CH₄ reacts at a collision with a metal were 1.6 decades off, too high in 12, which passes (rev-vdW-DF2 was 1.0 decades off, too high in 10, and passes). The 43 full layers' densities were 27% off, which misses. On metals the outcome was right for 42 of 43 molecules that react on heating, and 18 of 27 that leave whole, which misses. Another 5 of its slowest cases hadn't ended. No rate was checked for a precursor of Mo, Ru or Hf, on a native oxide, or for any precursor on a layer. The InGaZnO₄ slab isn't in its lowest form. The values here count from the slab as it was prepared, unless they say otherwise.", "definitions": "Energies are electronic ones, in eV, with no zero-point term. A binding energy, a top and a reaction energy count from the surface and the molecule apart, and are negative where they lie lower. A reaction's top is its highest saddle, or what stands in for one, and its products may lie higher still. Its barrier is that top above the whole molecule's bound state, as it's given. No barrier was searched between that state and the gas or a path's start, so the desorption barrier is taken as the binding's size. A reaction's values are those of the site where its path was followed, and its product may lie lower at another. A table of the fastest reaction's rates takes each method's own fastest at each temperature. A star marks what is bound to the surface, and ·H a molecule or ligand that has taken up a hydrogen.", "rates": {"about": "Rates are by transition-state theory, from each named method's energies on r²SCAN+rVV10's structures, with a value for each temperature. The spread is the range of the methods' logarithms. rev-vdW-DF2 and optB88-vdW are close kin, so their agreement shows little. Gases are ideal, with their translation, rigid rotation, symmetry number and spin. Calculated vibrations are r²SCAN+rVV10's harmonic ones, of the whole molecule and of the surface's light atoms that it engages. A small imaginary one counts as real, and any under 50 cm⁻¹ is raised to that. Every site is taken to cover 0.2 nm², to match the calculated one, to ignore its neighbours and to trap each molecule that strikes it while it's empty. Desorption follows from that by detailed balance. “At once” marks a constant over kT/h, about 10¹³ s⁻¹, where this theory fails and no spread is given. A reaction's rate is how fast an unreacted site is converted for good, if that were its only reaction. A product can fall back until its by-product leaves, or until a further step uses it up, which is assumed to take a second. Only the time that a site spends unreacted is counted, so a rate can exceed that step's. An H atom that splits off an arriving molecule on a metal is assumed not to return. The rate includes the wait for a molecule, so it can't exceed the collisions, and methods that all reach that limit may still differ on the barrier. Tunnelling, other conformers and a weakly bound molecule's free gliding are left out, so the spread isn't the whole error. These are single steps on an ideal face, and not rates of growth.", "celsius": [150, 250, 350], "pressures_Pa": {"precursor": 10, "co-reactant": 100}}, "surfaces": {"Mo(110)": {"is": "bare Mo(110)", "work_function_eV": {"r²SCAN+rVV10": 4.74}}, "InGaZnO₄": {"is": "amorphous InGaZnO₄ with 6.9 OH per nm²", "note": "This is one patch of 1.2 nm² of one glass, whose sites differ from each other and from other patches'.", "slab's_band_edges_from_the_vacuum_eV": {"r²SCAN+rVV10": {"highest_filled": -5.87, "lowest_empty": -3.96}, "HSE06-D3(BJ)": {"highest_filled": -6.7, "lowest_empty": -3.64}}}}, "precursor_on_the_clean_surfaces": {"Mo(110)": {"cell": "1.12 nm², 64 atoms before the gas, 3×3 k-points and 540 eV", "doubts": ["Some of these results are doubtful; see the notes after them."], "whole_molecule": {"held_by": "9 bonds between its C and the face's Mo, 4 bonds between its Mo and the face's Mo and 5 bonds between its O and the face's Mo", "shortest_distances_Å": {"its C to the face's Mo": 2.02, "its Mo to the face's Mo": 2.69, "its O to the face's Mo": 2.12}, "its_most_stretched_bond": "Mo–C, by 22%", "bader_charge_of_the_bound_molecule_e": -3.18, "binding_energy_eV": {"r²SCAN+rVV10": -5.35, "rev-vdW-DF2": -4.77, "optB88-vdW": -4.51, "spread": "0.84 eV (16%)"}, "vibrations": "calculated", "desorption": {"log10_prefactor_per_second_at_250_C": 20.0, "log10_rate_constant_per_second": {"r²SCAN+rVV10": [-44.3, -32.0, -23.7], "rev-vdW-DF2": [-37.4, -26.4, -19.0], "optB88-vdW": [-34.3, -23.9, -16.9], "spread": [10.0, 8.1, 6.8]}}}, "fastest_reaction_by_r²SCAN+rVV10_at_250_C": {"equation": "Mo(CO)₆ → Mo(CO)₅* + CO*", "doubts": ["Some of these results are doubtful; see the notes after them."], "sort": "scission of its Mo–CO bond", "lengths_at_its_top_Å": {"Mo–C, parting": 2.7}, "bader_charge_of_the_gas's_atoms_at_its_end_e": -3.06, "barrier_eV": {"r²SCAN+rVV10": 0.04, "rev-vdW-DF2": 0.15, "optB88-vdW": 0.19, "spread": "0.15 eV"}, "top_eV": {"r²SCAN+rVV10": -5.31, "rev-vdW-DF2": -4.62, "optB88-vdW": -4.32, "spread": "0.99 eV (19%)"}, "reaction_energy_eV": {"r²SCAN+rVV10": -5.92, "rev-vdW-DF2": -5.3, "optB88-vdW": -5.03, "spread": "0.89 eV (15%)"}, "vibrations": "calculated", "log10_prefactor_per_second_at_250_C": 12.5, "notes_on_the_results": {"doubts": ["One of its bonds parts where no saddle was located, so its saddle is that of another stage.", "Its reaction energy is that of a lower form of the product, to which no way was calculated."]}}, "log10_rate_of_the_fastest_reaction_per_site_per_second": {"r²SCAN+rVV10": [4.2, 4.1, 4.1], "rev-vdW-DF2": [4.2, 4.1, 4.1], "optB88-vdW": [4.2, 4.1, 4.1], "spread": [0.0, 0.0, 0.0]}, "notes_on_the_results": {"doubts": ["The bound molecule has a bond far longer than in the gas (Mo–C, by 22%), so it's only loosely called whole."]}}, "InGaZnO₄": {"cell": "1.16 nm², 105 atoms before the gas, 1×1 k-points and 540 eV", "whole_molecule": {"held_by": "2 hydrogen bonds between its O and the face's H", "shortest_distances_Å": {"its O to the face's H": 2.16}, "bader_charge_of_the_bound_molecule_e": -0.03, "binding_energy_eV": {"r²SCAN+rVV10": -0.75, "rev-vdW-DF2": -0.62, "optB88-vdW": -0.91, "HSE06-D3(BJ)": -0.84, "ωB97M-V": -0.77, "spread": "0.29 eV (39%)"}, "vibrations": "calculated", "desorption": {"log10_prefactor_per_second_at_250_C": 17.0, "log10_rate_constant_per_second": {"r²SCAN+rVV10": [9.3, 10.8, 11.8], "rev-vdW-DF2": [10.9, 12.1, 12.9], "optB88-vdW": [7.5, 9.3, 10.5], "HSE06-D3(BJ)": [8.3, 10.0, 11.1], "ωB97M-V": [9.1, 10.6, 11.6], "spread": [3.4, 2.8, 2.4]}}}, "fastest_reaction_by_r²SCAN+rVV10_at_250_C": {"equation": "Mo(CO)₆ → Mo(CO)₅* + CO", "sort": "loss of its CO to the gas", "lengths_at_its_top_Å": {"Mo–C, parting": 2.64, "Mo–O, forming": 2.63}, "barrier_eV": {"r²SCAN+rVV10": 1.05, "rev-vdW-DF2": 1.18, "optB88-vdW": 1.14, "HSE06-D3(BJ)": 1.17, "ωB97M-V": 1.13, "spread": "0.13 eV (12%)"}, "top_eV": {"r²SCAN+rVV10": 0.3, "rev-vdW-DF2": 0.56, "optB88-vdW": 0.23, "HSE06-D3(BJ)": 0.33, "ωB97M-V": 0.36, "spread": "0.33 eV (110%)"}, "reaction_energy_with_the_by_product_in_the_gas_eV": {"r²SCAN+rVV10": 0.01, "rev-vdW-DF2": 0.28, "optB88-vdW": -0.01, "HSE06-D3(BJ)": -0.03, "ωB97M-V": -0.08, "spread": "0.36 eV"}, "desorption_barrier_of_the_by_product_eV": {"r²SCAN+rVV10": 0.2, "rev-vdW-DF2": 0.14, "optB88-vdW": 0.22, "HSE06-D3(BJ)": 0.21, "ωB97M-V": 0.2, "spread": "0.08 eV (40%)"}, "vibrations": "calculated", "log10_prefactor_per_second_at_250_C": 12.9}, "log10_rate_of_the_fastest_reaction_per_site_per_second": {"r²SCAN+rVV10": [-4.5, -3.7, -3.1], "rev-vdW-DF2": [-7.6, -6.2, -5.2], "optB88-vdW": [-3.7, -3.1, -2.6], "HSE06-D3(BJ)": [-4.9, -4.0, -3.4], "ωB97M-V": [-5.2, -4.3, -3.6], "spread": [3.9, 3.1, 2.6]}}}, "co_reactant_on_the_clean_surface": {"Mo(110)": {"cell": "1.12 nm², 64 atoms before the gas, 3×3 k-points and 510 eV", "whole_molecule": {"held_by": "2 bonds between its H and the face's Mo", "shortest_distances_Å": {"its H to the face's Mo": 1.88}, "its_most_stretched_bond": "H–H, by 17%", "bader_charge_of_the_bound_molecule_e": -0.17, "binding_energy_eV": {"r²SCAN+rVV10": -0.5, "rev-vdW-DF2": -0.4, "optB88-vdW": -0.35, "spread": "0.15 eV (30%)"}, "vibrations": "calculated", "desorption": {"log10_prefactor_per_second_at_250_C": 14.5, "log10_rate_constant_per_second": {"r²SCAN+rVV10": [9.2, 10.2, 10.9], "rev-vdW-DF2": [10.3, 11.1, 11.7], "optB88-vdW": [10.9, 11.6, 12.1], "spread": [1.7, 1.4, 1.2]}}}, "fastest_reaction_by_r²SCAN+rVV10_at_250_C": {"equation": "H₂ → H* + H*", "sort": "scission of its H–H bond", "lengths_at_its_top_Å": {"H–H, parting": 1.06}, "bader_charge_of_the_gas's_atoms_at_its_end_e": -0.98, "barrier_eV": {"r²SCAN+rVV10": 0.05, "rev-vdW-DF2": 0.07, "optB88-vdW": 0.08, "spread": "0.03 eV"}, "top_eV": {"r²SCAN+rVV10": -0.45, "rev-vdW-DF2": -0.34, "optB88-vdW": -0.27, "spread": "0.18 eV (40%)"}, "reaction_energy_eV": {"r²SCAN+rVV10": -1.62, "rev-vdW-DF2": -1.41, "optB88-vdW": -1.33, "spread": "0.29 eV (18%)"}, "vibrations": "calculated"}, "log10_rate_of_the_fastest_reaction_per_site_per_second": {"r²SCAN+rVV10": [6.3, 6.2, 6.2], "rev-vdW-DF2": [6.3, 6.2, 6.1], "optB88-vdW": [6.2, 6.2, 6.1], "spread": [0.1, 0.0, 0.1]}}}, "comparison": {"about": "These are calculated steps on ideal slabs, and no forecast of whether or where a film grows, even where the methods agree. A rule that we built on such steps called 22 of 50 published cases of selective deposition rightly (44%), where always saying “no selectivity” gets 25. What follows comes from the same states as the rates above. The precursor's uptake is how often an empty site gains it for at least a second. Where the bound molecule stays that long, every collision is assumed to count, less any that a calculated saddle before that state turns back. Otherwise it's the collisions times the chance of its likeliest reaction that leaves its central atom there. It has a range where a product can fall back or carry that atom off, or where the whole molecule, if it ignored its neighbours, would fill most sites but leaves within a second, as the further step that uses that state up takes a second or no time. Where r²SCAN+rVV10 has a by-product leave within that second, its calculated exit is the further step, and gives no range.", "log10_of_the_precursor's_uptake_on_Mo(110)_over_that_on_InGaZnO₄": {"r²SCAN+rVV10": [8.7, 7.9, 7.2], "rev-vdW-DF2": [11.8, 10.4, 9.3], "optB88-vdW": [7.9, 7.2, 6.7], "spread": [3.9, 3.2, 2.6]}, "at_250_C": "By r²SCAN+rVV10, on Mo(110) the precursor binds by 5.4 eV and stays, and is assumed to be taken up at every collision, which is an upper limit, as any barrier on its way in is left out. On Mo(110) its bound state already has a bond far longer than in the gas, and so is partly reacted. On InGaZnO₄ the precursor is taken up by reacting (Mo(CO)₆ → Mo(CO)₅* + CO), at about 10^-4 s⁻¹. Its calculated uptake is at least tenfold faster on Mo(110) by all 3 methods."}, "run_times": {"about": "Measured hours of all the calculations that this pair draws on, most of which other records share. A card is a GPU.", "programs": ["dft", "dft", "PET-MAD-S 1.6.0", "simple-dftd3 1.7"], "r²SCAN+rVV10": {"core_hours": 277.52}, "rev-vdW-DF2": {"core_hours": 15.12}, "optB88-vdW": {"core_hours": 15.68}, "HSE06-D3(BJ)": {"core_hours": 9.52}, "ωB97M-V": {"core_hours": 71.96, "card_hours": 0.01}, "searches, and other runs": {"core_hours": 63.58, "card_hours": 0.04}}}